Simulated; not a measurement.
{"formula": "La2RhCuAs2O2", "space_group": "P-4m2", "property": "plasma frequency and Fermi velocity", "method": {"name": "r²SCAN", "program": "The DFT code and BoltzTraP2 26.3.1", "known_error": "In our tests on 28 metals, its plasma frequencies missed the measured ones by 13% in the median and were mostly too high, most of all in the magnets Fe and FeSn, at 1.7 and 2.6 times the measured."}, "notes": ["BoltzTraP2 interpolated the bands from 354 irreducible k-points. The sums over the Fermi surface are at 300 K, without spin–orbit coupling. The plasma frequency is Drude's, unscreened. All electrons are taken to have one mean free path λ, which isn't calculated. Correlations that make electrons heavier are left out.", "The remaining notes are on the crystal's structure and ground state.", "r²SCAN binds monovalent Cu in oxides too weakly against divalent Cu and the metal, by about 0.1 eV for each Cu atom in our test against measurement. So it makes Cu₂O unstable against CuO and Cu, though the real one is stable."], "values": {"plasma_frequency_eV": 3.56, "rms_fermi_velocity_1e5_m_per_s": 4.72, "resistivity_times_mean_free_path_1e-16_ohm_m2": 19.6, "lowest_plasma_frequency_eV": 0.49, "highest_plasma_frequency_eV": 4.34, "resistivity_times_mean_free_path_along_best_axis_1e-16_ohm_m2": 13.2, "resistivity_times_mean_free_path_along_worst_axis_1e-16_ohm_m2": 535}, "structure": {"cell": {"a": 4.149, "c": 8.467}, "sites": [["La", "2g", 0, 0.5, 0.3595], ["Rh", "1a", 0, 0, 0], ["Cu", "1b", 0.5, 0.5, 0], ["As", "2g", 0, 0.5, 0.851], ["O", "1c", 0.5, 0.5, 0.5], ["O", "1d", 0, 0, 0.5]], "relaxed_in": "r²SCAN", "starting_structure": "a calculated one from the Open Quantum Materials Database"}, "ground_state": {"method": "r²SCAN", "program": "dft", "energy_above_hull_meV_per_atom": 27, "magnetic_order": "none"}, "notes_on_the_results": {"notes": ["The plasma frequency is 4.34 eV in the ab plane and 0.49 along c, with a root mean square of 3.56. On their own k-mesh, these sums have 0.40 states per eV and atom at the Fermi level.", "The resistivity times λ is 13.2 × 10⁻¹⁶ Ω m² in the ab plane and 535 along c, with a harmonic mean of 19.6."]}, "run_times": {"this_property": ["r²SCAN single point with band energies, 2 runs (8 atoms, 294 k-points): 21 s (bands at 60 k-points) and 28 s (bands at 147 k-points) on 4 vCPUs (AMD EPYC).", "r²SCAN single point with band energies, 3 runs (8 atoms, 294 k-points): from 16 s to 25 s (both of those: bands at 320 k-points) on 16 vCPUs (AMD EPYC), summing to 58 s.", "BoltzTraP2, band interpolation and Boltzmann transport, 3 runs (8 atoms, 4 bands): from 3 s (60 irreducible k-points) to 5 s (354 irreducible k-points) on 4 vCPUs (AMD EPYC), summing to 12 s.", "Together these used 20 vCPU-minutes."]}}